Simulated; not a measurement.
{"formula": "Bi2Pt2O7", "space_group": "Fd-3m", "property": "refractive index and optical absorption", "method": {"name": "r²SCAN with spin–orbit coupling, by independent particles, with the shift that would give HSE06's gap without the coupling, and without excitons, local fields or phonons", "program": "dft", "known_error": "In our tests it missed 15 measured gaps of compounds of Tl, Pb or Bi by 0.4 eV on average, mostly too low, and eight refractive indices were 4% too high."}, "notes": ["Each transition is smeared by 0.1 eV, which limits how well an onset is placed.", "The onsets share the error of HSE06's gap. We have no test on such crystals, and in our tests on nine compounds of Pd, Pt or Ir without moments, none an oxide, fluoride or chloride, HSE06 missed the measured gap by 0.3 eV on average, either way.", "The remaining notes are on the crystal's structure and ground state.", "The ground state's two gaps alone don't show whether spin–orbit coupling has inverted the bands.", "With spin–orbit coupling a gap in r²SCAN is usually too narrow, unless the bands are inverted, so it needn't be nearer the real one than the gap without."], "caution": "Some of these results are doubtful; see the notes after them.", "structure": {"origin_choice": 2, "cell": {"a": 10.423}, "sites": [["Bi", "16c", 0, 0, 0], ["Pt", "16d", 0.5, 0.5, 0.5], ["O", "8a", 0.125, 0.125, 0.125], ["O", "48f", 0.4183, 0.125, 0.125]], "relaxed_in": "r²SCAN", "starting_structure": "a calculated one from the Materials Project"}, "values": {"refractive_index_at_long_wavelengths": 2.77, "electronic_permittivity": 7.66, "refractive_index_at_589_nm": 3.04, "abbe_number": null, "onset_of_direct_absorption_at_1_per_μm_eV": 2.29, "onset_above_band_gap_eV": 0.45, "onset_of_direct_absorption_at_10_per_μm_eV": 3.06, "direct_absorption_at_589_nm_per_μm": 0.17, "efficiency_of_an_ideal_solar_cell_0.5_μm_thick_by_direct_absorption_percent": 14.1}, "ground_state": {"method": "r²SCAN", "program": "dft", "energy_above_hull_meV_per_atom": 11, "magnetic_order": "none"}, "notes_on_the_results": {"notes": ["Every transition is moved up by 1.08 eV, which without the coupling would make the least direct gap 2.25 eV, as in HSE06. The coupling narrows r²SCAN's least direct gap by 0.29 eV, to 0.87 eV, which the shift makes 1.95 eV. It narrows r²SCAN's band gap by 0.25 eV, and the same change turns the 2.09 eV in HSE06 into 1.84 eV.", "Direct absorption that is under 1 per μm, but can still matter in a thick piece, begins at the least direct gap of 1.95 eV. The absorption at 589 nm is rough: near that height above the edge, a sum on this k-mesh without the coupling is up to 50% off the converged absorption. The absorption that is given below without the coupling is the converged one.", "Up to 9 eV, the mean ε₂, smoothed, has a peak of 12 at 5.8 eV.", "Light of 589 nm lies above the direct gap, so the index there is the real part of a complex one, which we haven't tested and which can change fast with the wavelength. The index rises by 0.2908 from 656 to 486 nm, for an Abbe number of 7.0, which doesn't count, since the crystal absorbs at or near those wavelengths.", "Sunlight (AM1.5G) offers 18.5 mA/cm² above the band gap of 1.84 eV, of which a film 500 nm thick on a mirror, with no reflection at its front, absorbs 10.1 by direct transitions. With only the radiative loss of a perfect absorber with that gap, a film's efficiency would be 14.1%. That is as uncertain as the absorption near the edge.", "Without the coupling, by the same functional and shift, absorption would reach 1 per μm at 2.45 eV, which is 0.36 eV above its band gap of 2.09 eV; the index at 589 nm would be 2.93; a film's efficiency would be 12.0%.", "The shift exceeds the unshifted direct gap with the coupling, so the strength of the absorption near the edge is uncertain.", "The remaining notes are on the crystal's structure and ground state.", "In our tests on compounds of Rh, Ir, Pd, Pt or Au with oxygen or a halogen, so narrow a gap in r²SCAN was typically 45 to 65% narrower than HSE06's, which may itself be too wide."]}, "run_times": {"this_property": ["HSE06 single point (22 atoms, 4×4×4 k-mesh): 39 s on 16 vCPUs (Intel Xeon).", "r²SCAN+SOC single point with band energies (22 atoms, 3×3×3 k-mesh, with a search for the band edges over many further k-points): 2.4 min on 16 vCPUs (AMD EPYC).", "r²SCAN+SOC single point with independent-particle optics (22 atoms, 6×6×6 k-mesh, 24×24×24 k-mesh for the optics, 166 empty bands): 66 min on 32 vCPUs (AMD EPYC).", "r²SCAN single point with independent-particle optics (22 atoms, 6×6×6 k-mesh, 24×24×24 k-mesh for the optics, 83 empty bands): 4.1 min on 16 vCPUs (AMD EPYC).", "r²SCAN single point with independent-particle optics (22 atoms, 4×4×4 k-mesh, 83 empty bands): 2.6 min on 4 vCPUs (AMD EPYC).", "Together these used 37 vCPU-hours."]}}